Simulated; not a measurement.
{"formula": "FeTe2O5Br", "space_group": "P2_1/c", "property": "relaxed structure and ground state", "method": {"name": "r²SCANh", "program": "dft", "in_general": "The crystal is relaxed with density functional theory in a plane-wave PAW code, using r²SCANh, a hybrid of r²SCAN with a tenth of exact exchange, with spin. DFT starts from a learned potential's guess (PET-MAD or PET-OMat) where that lies near the starting structure, and from the starting structure too where the guess goes far. A few collinear magnetic orders are tried wherever a moment survives, and the relaxation keeps the starting symmetry unless such an order lowers it. All this is at 0 K, for perfectly ordered crystals, without zero-point energy, spin–orbit coupling, a Hubbard U or long-range dispersion forces. Here r²SCAN relaxes each crystal first and searches its magnetic orders. r²SCANh then relaxes it again on a coarser k-mesh, and its energy is corrected to the usual mesh by the change that r²SCAN shows between the two. That leaves an error of about 2 meV per atom in an insulator, and up to 20 in a metal. Where both functionals give a crystal no moments and a gap of over 0.15 eV, and r²SCAN shows that the coarser mesh displaces its structure, that is corrected in the same way."}, "values": {"volume_Å3_per_atom": 17.0, "density_g_per_cm3": 5.11, "formation_energy_eV_per_atom": -1.181, "band_gap_eV": 2.61, "least_direct_gap_eV": 2.62, "magnetic_order": "ferrimagnetic", "net_spin_moment_μB_per_formula_unit": 0.0, "largest_atomic_spin_moment_μB": 3.93}, "structure": {"cell": {"a": 13.52, "b": 6.61, "c": 14.408, "beta": 108.1}, "sites": [["Fe", "4e", 0.0611, 0.2042, 0.1445], ["Fe", "4e", 0.1164, 0.0026, 0.4755], ["Te", "4e", 0.1082, 0.6884, 0.212], ["Te", "4e", 0.1934, 0.5165, 0.519], ["Te", "4e", 0.2767, 0.2138, 0.3584], ["Te", "4e", 0.36, 0.0322, 0.6361], ["Br", "4e", 0.3793, 0.6329, 0.776], ["Br", "4e", 0.4328, 0.719, 0.0419], ["O", "4e", 0.0094, 0.2391, 0.252], ["O", "4e", 0.0361, 0.5126, 0.104], ["O", "4e", 0.0878, 0.7028, 0.4498], ["O", "4e", 0.0956, 0.5777, 0.6359], ["O", "4e", 0.1106, 0.2144, 0.0203], ["O", "4e", 0.1859, 0.0199, 0.3802], ["O", "4e", 0.2054, 0.229, 0.7266], ["O", "4e", 0.2059, 0.0535, 0.8929], ["O", "4e", 0.2272, 0.5862, 0.0905], ["O", "4e", 0.3326, 0.2364, 0.5449]], "relaxed_in": "r²SCANh", "starting_structure": "a measured one from the Crystallography Open Database", "before_relaxation": {"space_group": "P2_1/c", "cell": {"a": 13.396, "b": 6.597, "c": 14.29, "beta": 108.12}, "sites": [["Fe", "4e", 0.0621, 0.2052, 0.1437], ["Fe", "4e", 0.1178, 0.0015, 0.4757], ["Te", "4e", 0.1083, 0.6904, 0.2137], ["Te", "4e", 0.197, 0.5167, 0.5191], ["Te", "4e", 0.2802, 0.2119, 0.3582], ["Te", "4e", 0.3624, 0.0342, 0.6384], ["Br", "4e", 0.3824, 0.6451, 0.7782], ["Br", "4e", 0.4348, 0.7174, 0.0434], ["O", "4e", 0.0119, 0.2437, 0.2538], ["O", "4e", 0.037, 0.5127, 0.1031], ["O", "4e", 0.089, 0.7015, 0.4479], ["O", "4e", 0.0973, 0.5774, 0.6362], ["O", "4e", 0.111, 0.2134, 0.0186], ["O", "4e", 0.1872, 0.0172, 0.3778], ["O", "4e", 0.2097, 0.2294, 0.7245], ["O", "4e", 0.2108, 0.0527, 0.8921], ["O", "4e", 0.2281, 0.5882, 0.0908], ["O", "4e", 0.3348, 0.2381, 0.545]]}}, "measured": ["Measured at 291 K: a = 13.396 Å, b = 6.597 Å, c = 14.290 Å and β = 108.12° (Becker et al., Journal of the American Chemical Society, 2006; COD 4101394). The relaxed volume is 2.0% larger. In the measured cell, the relaxed fractional coordinates put every atom within 0.10 Å of its measured place."], "notes_on_the_results": {"notes": ["Relaxed FeTe₂O₅Br: space group P2_1/c, 72 atoms in the primitive cell, 17.00 Å³ per atom, 5.11 g/cm³", "Neighbours: Fe1 has 6 O at 1.90 to 2.12 Å [FeO₆ octahedron, uneven bonds, angles 77 to 109°]. Fe2 has 6 O (5 at 1.89 to 2.03 and 1 at 2.42 Å) [FeO₆ octahedron, uneven bonds, angles 74 to 105°]. Te1 has 3 O (1 at 1.85, 1 at 1.87 and 1 at 1.94 Å) [TeO₃ trigonal pyramid]. Te2 has 4 O (3 at 1.90 to 1.93 and 1 at 2.48 Å) [TeO₃ trigonal pyramid]. Te3 has 3 O (1 at 1.87, 1 at 1.88 and 1 at 1.96 Å) and 1 Br at 3.10 Å [TeO₃ trigonal pyramid]. Te4 has 2 O at 1.84 and 1.88 Å (96° apart) and 2 Br at 2.53 and 3.28 Å [TeO₂Br trigonal pyramid]. Br1 has 2 Te at 3.10 and 3.28 Å (150° apart). Br2 has 1 Te at 2.53 Å. O1, O6, O7 and O9 have 1 Te at 1.85 to 1.88 Å and 1 Fe at 1.89 to 1.99 Å (Te–O–Fe 125 to 141°). O2 has 1 Te at 1.94 Å and 3 Fe (1 at 2.02, 1 at 2.12 and 1 at 2.42 Å). O3 and O5 have 1 Te at 1.90 to 1.91 Å and 2 Fe at 1.99 to 2.10 Å. O4 has 2 Te at 1.87 and 2.48 Å and 1 Fe at 1.93 Å. O8 has 2 Te at 1.93 and 1.96 Å (128° apart). O10 has 1 Te at 1.84 Å. The shortest Fe–Fe distance is 3.17 Å.", "The strongest bonds, judged by their lengths, form layers, and the shortest contact between those is Te–Br at 3.42 Å.", "Formation energy: −1.181 eV per atom, from ferromagnetic bcc Fe (space group Im-3m), trigonal Te (space group P3_121), solid Br₂ (space group Cmce) and O₂ molecules.", "Magnetism: undecided, since a doubled cell would be over our limit of 80 atoms, and so no order that alternates from cell to cell was tried. The results here are for the lowest order that was found without doubling the cell, which is ferrimagnetic, with no net moment. That doubt is from r²SCAN's search. Its opposed Fe moments are equal, as in an antiferromagnet, and it counts as ferrimagnetic only because no symmetry relates their sites. Spins are opposed in all of the Fe1–Fe2 pairs at 3.17 Å and in all at 3.37 Å. The moments within atomic spheres, whose radii are about 0.4 of each atom's shortest bond and so grow with it, are Fe1 3.93, Fe2 −3.90, O1 0.13, O4 0.10, O6 −0.15, O7 0.09, O9 −0.10 μB. r²SCAN searched the magnetic orders from 45 collinear starts, and its best with opposed spins was then relaxed in r²SCANh, as were parallel spins. In r²SCANh it lies 13.0 meV per Fe below them. In r²SCAN itself, the best order with opposed spins lies 25 meV per Fe below parallel spins.", "r²SCAN had relaxed the crystal to 17.07 Å³ per atom.", "Band gap (r²SCANh): 2.61 eV, indirect, from a point near k = (0, 0.26, 0) to Γ. At their nearest, the two edges' k-points lie 0.25 Å⁻¹ apart. Both edges belong to the spin of the positive moments. The least direct gap within one spin is 2.62 eV, at a point near k = (0, 0.17, 0). On this structure r²SCAN's gap is 1.63 eV, from a point near k = (0, 0.26, 0) to the zone-boundary point k = (0.5, 0, 0), and its least direct gap within one spin is 1.67 eV. Here k is in the reciprocal axes of the conventional cell."]}, "run_times": {"this_calculation": ["The learned potential PET-OMat, first guess at the structure, which DFT may not use (72 atoms): 17 s on 4 vCPUs (AMD EPYC).", "r²SCAN single point, 48 runs (72 atoms): from 11 s (9 k-points, light settings) to 92 s (36 k-points, spin-polarised) on 16 vCPUs, summing to 36 min.", "r²SCAN single point, 2 runs (72 atoms, 2 k-points, spin-polarised): 44 to 51 s each on 4 vCPUs (AMD EPYC).", "r²SCAN relaxation, 6 runs (72 atoms, spin-polarised): from 92 s (36 k-points, 2 steps) to 5.3 min (12 k-points, 11 steps) on 16 vCPUs, summing to 17 min.", "r²SCANh single point, 2 runs (72 atoms, 2 k-points, spin-polarised): 42 to 75 s each on 32 vCPUs (AMD EPYC).", "PBEsol+U single point, 2 runs (72 atoms, 4 k-points, spin-polarised): 13 to 18 s each on 16 vCPUs (AMD EPYC).", "r²SCANh single point, 2 runs (72 atoms, 2 k-points, spin-polarised): 11 to 17 min each on 32 vCPUs.", "r²SCANh relaxation, 2 runs (72 atoms, 2 k-points, spin-polarised): 2.9 min (9 steps) and 3.0 min (8 steps) on 32 vCPUs (AMD EPYC).", "r²SCAN single point with band energies, 3 runs (72 atoms, 36 k-points, spin-polarised): from 2.0 min (bands at 24 k-points) to 5.5 min (bands at 36 k-points) on 16 vCPUs, summing to 9.8 min.", "r²SCANh single point with band energies (72 atoms, 4 k-points, bands at 3 k-points, spin-polarised): 2.5 min on 32 vCPUs (AMD EPYC).", "Together these used 37 vCPU-hours."]}}